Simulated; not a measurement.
{"formula": "Ta6Mo5Si", "space_group": "Immm", "property": "plasma frequency and Fermi velocity", "method": {"name": "r²SCAN", "program": "The DFT code and BoltzTraP2 26.3.1", "known_error": "In our tests on 28 metals, its plasma frequencies missed the measured ones by 13% in the median and were mostly too high, most of all in the magnets Fe and FeSn, at 1.7 and 2.6 times the measured."}, "notes": ["BoltzTraP2 interpolated the bands from 3306 irreducible k-points. The sums over the Fermi surface are at 300 K, without spin–orbit coupling. The plasma frequency is Drude's, unscreened. All electrons are taken to have one mean free path λ, which isn't calculated. Correlations that make electrons heavier are left out."], "structure": {"cell": {"a": 4.522, "b": 6.433, "c": 13.606}, "sites": [["Ta", "4g", 0, 0.2432, 0], ["Ta", "8l", 0, 0.2515, 0.3324], ["Mo", "2b", 0, 0.5, 0.5], ["Mo", "4i", 0, 0, 0.1684], ["Mo", "4j", 0.5, 0, 0.3401], ["Si", "2c", 0.5, 0.5, 0]], "relaxed_in": "r²SCAN", "starting_structure": "a calculated one from the Alexandria database"}, "values": {"plasma_frequency_eV": 4.03, "rms_fermi_velocity_1e5_m_per_s": 4.52, "resistivity_times_mean_free_path_1e-16_ohm_m2": 14.8, "lowest_plasma_frequency_eV": 3.64, "highest_plasma_frequency_eV": 4.39, "resistivity_times_mean_free_path_along_best_axis_1e-16_ohm_m2": 12.0, "resistivity_times_mean_free_path_along_worst_axis_1e-16_ohm_m2": 17.6}, "ground_state": {"method": "r²SCAN", "program": "dft", "energy_above_hull_meV_per_atom": 79, "magnetic_order": "none"}, "notes_on_the_results": {"notes": ["The plasma frequency is 4.39 eV along b, 4.02 along c and 3.64 along a, with a root mean square of 4.03. On their own k-mesh, these sums have 0.50 states per eV and atom at the Fermi level.", "The resistivity times λ is 12.0 × 10⁻¹⁶ Ω m² along b, 16.0 along c and 17.6 along a, with a harmonic mean of 14.8."]}, "run_times": {"this_property": ["r²SCAN single point with band energies, 11 runs (12 atoms, 240 k-points): from 11 s (bands at 77 k-points) to 50 s (bands at 1,178 k-points) on 16 vCPUs, summing to 5.2 min.", "BoltzTraP2, band interpolation and Boltzmann transport, 4 runs (12 atoms, 9 bands): from 3 s (77 irreducible k-points) to 9 s (1,178 irreducible k-points) on 4 vCPUs (AMD EPYC), summing to 19 s.", "BoltzTraP2, band interpolation and Boltzmann transport (12 atoms, 9 bands, 3,306 irreducible k-points): 33 s on 32 vCPUs (AMD EPYC).", "Together these used 1.7 vCPU-hours."]}}